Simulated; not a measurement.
{"formula": "Y6N3SeS2", "space_group": "C2/m", "property": "Bader charges", "method": {"name": "r²SCAN, with Bader's analysis of the density", "program": "our DFT code", "known_error": "In our tests on over 100 crystals, our DFT code's and VASP's mean charges of an element differed by 0.01 e in the median, and by about 0.3 e at most, in perchlorates, where our DFT code's match a calculation with all the electrons."}, "notes": ["A Bader charge is not an oxidation state: in a salt it's usually smaller, and in an alloy it also counts how the atoms share the space.", "Our own script averages the atoms' charges, and gives any maximum of the density on a bond between two like atoms of a non-metal or metalloid to those atoms.", "Electrons between the atoms, as in an electride, count as an atom's unless the density has a maximum there."], "values": {"mean_charges_e": {"Y": 1.8, "N": -2.07, "Se": -1.47, "S": -1.54}, "mean_basin_volumes_Å3": {"Y": 14.4, "N": 17.4, "Se": 27.7, "S": 25.6}}, "structure": {"cell": {"a": 16.427, "b": 3.641, "c": 7.584, "beta": 106.55}, "sites": [["Y", "4i", 0.1584, 0, 0.1055], ["Y", "4i", 0.1781, 0, 0.5612], ["Y", "4i", 0.49, 0, 0.7794], ["N", "2a", 0, 0, 0], ["N", "4i", 0.3329, 0, 0.6683], ["Se", "2c", 0, 0, 0.5], ["S", "4i", 0.3334, 0, 0.1672]], "relaxed_in": "r²SCAN", "starting_structure": "a calculated one from the Alexandria database"}, "ground_state": {"method": "r²SCAN", "program": "our DFT code", "energy_above_hull_meV_per_atom": 31, "magnetic_order": "none"}, "run_times": {"this_property": ["Our DFT code, r²SCAN single point with Bader charges (12 atoms, 441 k-points): 14 s on 16 vCPUs (AMD EPYC)."]}}